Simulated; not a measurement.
{"formula": "RbNa2AsS4", "space_group": "I-42m", "property": "relaxed structure and formation energy", "method": {"name": "r²SCAN+rVV10", "program": "dft"}, "notes": ["A learned potential took the relaxation's first steps, and DFT finished it. No distortion of lower symmetry was looked for, except any that an order of spins or orbitals brings, so the crystal may be unstable against one.", "The hull is built from a list of measured and predicted phases of these elements, in the same method. Most of those were relaxed by a learned potential and then loosely by DFT, which in a few left the potential's cell as it was.", "The formation energy is relative to bcc Rb, bcc Na, grey As and orthorhombic S₈.", "Our list of phases has no other structure of this formula, so none was compared.", "The gap in r²SCAN+rVV10 is typically 20 to 30% too narrow, by our tests."], "structure": {"cell": {"a": 7.117, "c": 8.303}, "sites": [["Rb", "2a", 0, 0, 0], ["Na", "4d", 0, 0.5, 0.25], ["As", "2b", 0, 0, 0.5], ["S", "8i", 0.1794, 0.1794, 0.3544]], "relaxed_in": "r²SCAN+rVV10", "before_relaxation": {"source": "a calculated one from the Alexandria database", "space_group": "I-42m", "cell": {"a": 7.207, "c": 8.605}, "sites": [["Rb", "2a", 0, 0, 0], ["Na", "4d", 0, 0.5, 0.25], ["As", "2b", 0, 0, 0.5], ["S", "8i", 0.178, 0.178, 0.3561]]}}, "values": {"formation_energy_eV_per_atom": -0.969, "energy_above_hull_meV_per_atom": 8, "cohesive_energy_eV_per_atom": 3.28, "band_gap_eV": 2.36, "gap_is_direct": true, "least_direct_gap_eV": 2.36, "density_g_per_cm3": 2.64, "volume_Å3_per_atom": 26.28, "magnetic_order": "none", "dimensions_of_bonding": 3, "is_polar": false, "nearest_neighbours_Å": {"As–S": 2.17, "Na–S": 2.75, "Rb–S": 3.45}, "neighbours": {"Rb": "8 S at 3.45 Å [RbS₈ triangular dodecahedron]", "Na": "4 S at 2.75 Å [NaS₄, with angles of 96 and 143°]", "As": "4 S at 2.17 Å [AsS₄ tetrahedron]", "S": "1 As at 2.17 Å, 2 Na at 2.75 Å and 2 Rb at 3.45 Å"}, "lowest_mixture_of_other_formulas": [{"formula": "Na3AsS4", "space_group": "P-42_1c", "share_of_atoms": 0.667, "formation_energy_eV_per_atom": -0.931, "structure_is_by_analogy": true}, {"formula": "Rb3AsS4", "space_group": "Pnma", "share_of_atoms": 0.333, "formation_energy_eV_per_atom": -1.069, "structure_is_from": "Alexandria"}], "energy_above_that_mixture_meV_per_atom": 8}, "notes_on_the_results": {"notes": ["Through its 4 S, Na shares corners with 4 Na (Na–S–Na 132°) and 4 As. Through its 4 S, As shares corners with 8 Na. That count leaves out Rb.", "The relaxed crystal is itself among the listed phases, one from Alexandria.", "No moments survive from a start with parallel spins.", "The band gap is direct, at the zone-boundary point k = (0, 0, 1). Here k is in the reciprocal axes of the conventional cell."], "on_the_method": {"known_error": "On compounds with a large volume per atom in our tests, it missed measured formation enthalpies by 0.06 eV per atom and volumes by 1.7% on average. Its competing phases and elements may have used any of our builds. Put on one zero, their energies agreed within 0.13 meV per atom in nine of ten, but about one magnetic run in fifty ended in another state."}}, "run_times": {"relaxation_and_ground_state": ["The learned potential PET-MAD, first guess at the structure, which DFT may not use (8 atoms): 13 s on 4 vCPUs (AMD EPYC).", "r²SCAN+rVV10 single point, 2 runs (8 atoms): 11 s (192 k-points) and 12 s (75 k-points, spin-polarised) on 4 vCPUs (Intel Xeon).", "r²SCAN+rVV10 relaxation (8 atoms, 75 k-points, 6 steps): 17 s on 4 vCPUs (Intel Xeon).", "r²SCAN+rVV10 single point with band energies, 2 runs (8 atoms, 75 k-points): 8 s (bands at 3 k-points) and 14 s (bands at 36 k-points) on 4 vCPUs (Intel Xeon).", "Together these used 5.0 vCPU-minutes."]}}